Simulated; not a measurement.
{"formula": "RbK2BiSe3", "space_group": "P2_13", "property": "electric field gradients and quadrupole couplings", "method": {"name": "r²SCAN+rVV10", "program": "dft", "known_error": "In our tests on 74 crystals, 83 quadrupole couplings of various elements lay typically 10% from the measured ones, and within 25% four times in five, though small ones can be far off."}, "notes": ["The gradients are for atoms at rest. Vzz is the tensor's principal value of largest size. A coupling is the size of eQVzz/h, for the isotope's tabulated quadrupole moment Q (Stone, IAEA, INDC(NDS)-0833, 2021, and for Bi arXiv:2503.19488). A site's number counts its element's sites in the structure's order. The gradients are calculated with harder PAW data than usual, which can change the gradients at elements other than Bi by about a tenth.", "Spin–orbit coupling is left out, which can move the gradients at and beside Bi. In our tests it moved some heavy elements' by next to nothing, and Bi's in Bi₂Se₃ by over half.", "The remaining notes are on the crystal's structure and ground state.", "Without spin–orbit coupling, the gap in r²SCAN+rVV10 of a compound of Pb, Bi or Po can be far wider than the real one, as it is in PbTe and Bi₂Te₃.", "With spin–orbit coupling a gap in r²SCAN+rVV10 is usually too narrow, so it needn't be nearer the real one than the gap without."], "caution": "The crystal's structure or ground state is in some doubt; see the notes after the results.", "values": {"sites": {"Rb": {"Vzz_1e21_V_per_m2": -2.06, "asymmetry": 0.0, "isotope": "87Rb", "quadrupole_coupling_size_MHz": 6.64, "highest_NQR_line_MHz": 3.32}, "K1": {"Vzz_1e21_V_per_m2": -0.61, "asymmetry": 0.0, "isotope": "39K", "quadrupole_coupling_size_MHz": 0.894, "highest_NQR_line_MHz": 0.447}, "K2": {"Vzz_1e21_V_per_m2": -0.038, "asymmetry": 0.0, "isotope": "39K", "quadrupole_coupling_size_MHz": 0.055, "highest_NQR_line_MHz": 0.028}, "Bi": {"Vzz_1e21_V_per_m2": -30.9, "asymmetry": 0.0, "Vzz_axis": "along ⟨111⟩", "isotope": "209Bi", "quadrupole_coupling_size_MHz": 315, "highest_NQR_line_MHz": 52.5}, "Se": {"Vzz_1e21_V_per_m2": 31.7, "asymmetry": 0.08}}}, "structure": {"cell": {"a": 9.823}, "sites": [["Rb", "4a", 0.0712, 0.0712, 0.0712], ["K", "4a", 0.3144, 0.3144, 0.3144], ["K", "4a", 0.8207, 0.8207, 0.8207], ["Bi", "4a", 0.5348, 0.5348, 0.5348], ["Se", "12b", 0.0021, 0.2253, 0.3935]], "relaxed_in": "r²SCAN+rVV10", "starting_structure": "a calculated one from the Materials Project"}, "ground_state": {"method": "r²SCAN+rVV10", "program": "dft", "energy_above_hull_meV_per_atom": 0, "magnetic_order": "none"}, "notes_on_the_results": {"notes": ["Among the atoms of Bi, Vzz lies along 4 different directions.", "By Löwdin's projections, Bi's p orbital along the axis of Vzz holds 0.99 electrons, and the two across it 0.80 each on average. These counts move charge from anions to cations, so they compare only between sites with like neighbours, and to about 0.03 electron. In our tests an imbalance of under 0.2 electron followed the gradient poorly.", "The remaining notes are on the crystal's structure and ground state.", "The ground state's band edges weren't searched for again with spin–orbit coupling, so its gap with that may be too wide."]}, "run_times": {"this_property": ["r²SCAN+rVV10 single point with electric field gradients (28 atoms, 54 k-points, 800 eV cutoff): 58 s on 16 vCPUs (AMD EPYC).", "r²SCAN+rVV10 single point (28 atoms, 54 k-points): 29 s on 16 vCPUs (AMD EPYC).", "Together these used 23 vCPU-minutes."]}}